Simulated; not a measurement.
{"formula": "YCuS2", "space_group": "P2/m", "property": "relaxed structure and formation energy", "method": {"name": "r²SCAN", "program": "dft", "known_error": "On compounds other than oxides and halides in our tests, it missed measured formation enthalpies by 0.06 eV per atom and volumes by 1.6% on average. Its competing phases and elements may have used any of our builds. Put on one zero, their energies agreed within 0.13 meV per atom in nine of ten, but about one magnetic run in fifty ended in another state."}, "notes": ["A learned potential took the relaxation's first steps, and DFT finished it. No distortion of lower symmetry was looked for, except any that an order of spins or orbitals brings, so the crystal may be unstable against one.", "The hull is built from a list of measured and predicted phases of these elements, in the same method. Most of those were relaxed by a learned potential and then loosely by DFT, which in a few left the potential's cell as it was.", "In our tests the cohesive energies of 22 transition metals missed by 0.4 eV per atom on average, and a compound carries its elements' errors in proportion.", "A label such as Y1 counts that element's sites, in the structure's order.", "The formation energy is relative to hcp Y (ferromagnetic in r²SCAN, unlike the real metal; the moments lower that metal by about 40 meV per Y atom), fcc Cu and orthorhombic S₈.", "r²SCAN puts Cu's and Ag's filled d levels too high, so such a compound's gap is typically 0.6 to 1.1 eV too narrow, and can close."], "values": {"formation_energy_eV_per_atom": -1.596, "energy_above_hull_meV_per_atom": 7, "cohesive_energy_eV_per_atom": 5.08, "band_gap_eV": 1.39, "gap_is_direct": false, "least_direct_gap_eV": 1.73, "density_g_per_cm3": 4.4, "volume_Å3_per_atom": 20.43, "magnetic_order": "none", "dimensions_of_bonding": 3, "is_polar": false, "nearest_neighbours_Å": {"Cu–S": 2.31, "Y–S": 2.72}, "neighbours": {"Y1": "6 S (4 at 2.75 and 2 at 2.76 Å) and 2 Cu at 3.19 Å [YS₆ octahedron]", "Y2": "6 S (4 at 2.72 and 2 at 2.73 Å) and 4 Cu at 3.25 Å [YS₆ octahedron]", "Cu": "4 S (1 at 2.31, 2 at 2.34 and 1 at 2.42 Å), 1 Cu at 2.80 Å and 3 Y (1 at 3.19 and 2 at 3.25 Å) [CuS₄ tetrahedron]", "S1": "2 Cu at 2.31 and 2.42 Å (72° apart) and 3 Y (2 at 2.72 and 1 at 2.76 Å)", "S2": "2 Cu at 2.34 Å (113° apart) and 3 Y (1 at 2.73 and 2 at 2.75 Å)"}, "shortest_distances_of_other_pairs_Å": {"Y–Y": 3.9}, "lowest_mixture_of_other_formulas": [{"formula": "YCu3S3", "space_group": "R-3", "share_of_atoms": 0.583, "formation_energy_eV_per_atom": -1.014, "structure_is_from": "the Materials Project"}, {"formula": "Y2S3", "space_group": "Ia-3", "share_of_atoms": 0.417, "formation_energy_eV_per_atom": -2.408, "structure_is_by_analogy": true}], "energy_above_that_mixture_meV_per_atom": -1}, "measured": ["Measured on YCuS2 (Pnma): volume 21.06 Å³/atom (diffraction)."], "structure": {"cell": {"a": 6.16, "b": 3.905, "c": 6.794, "beta": 90.45}, "sites": [["Y", "1a", 0, 0, 0], ["Y", "1f", 0, 0.5, 0.5], ["Cu", "2m", 0.3752, 0, 0.327], ["S", "2m", 0.2502, 0, 0.6645], ["S", "2n", 0.2521, 0.5, 0.1719]], "relaxed_in": "r²SCAN", "before_relaxation": {"source": "a calculated one from the Alexandria database", "space_group": "P2/m", "cell": {"a": 6.19, "b": 3.922, "c": 6.815, "beta": 90.63}, "sites": [["Y", "1a", 0, 0, 0], ["Y", "1f", 0, 0.5, 0.5], ["Cu", "2m", 0.3722, 0, 0.3304], ["S", "2m", 0.2508, 0, 0.6661], ["S", "2n", 0.2518, 0.5, 0.1718]]}}, "notes_on_the_results": {"notes": ["Through its 6 S, Y1 shares edges with 6 Y and 2 Cu, and corners with 8 Cu. Through its 6 S, Y2 shares edges with 6 Y and 4 Cu, and corners with 4 Cu. Through its 4 S, Cu shares edges with 3 Y and 1 Cu, and corners with 6 Y and 2 Cu (Cu–S–Cu 113°).", "The crystal lies 7 meV per atom above another structure of this formula, one from the Materials Project in space group Pnma. That structure has a formation energy of −1.603 eV per atom and 20.7 Å³ per atom, and is listed with 16 atoms in its primitive cell. On its own mesh of k-points, that structure's gap is 1.9 eV in r²SCAN. The Materials Project or the COD lists a sample in that space group.", "The Y₂S₃ in the mixture lies 9 meV per atom below a measured form, which is in space group P2_1/m (COD 4030479).", "The relaxed crystal is itself among the listed phases, one built by analogy.", "No moments survive from a start with parallel spins.", "The band gap is indirect, from Γ to the zone-boundary point k = (0.5, 0.5, −0.5). The least direct gap lies at the zone-boundary point k = (0.5, 0.5, −0.5). Here k is in the reciprocal axes of the conventional cell."]}, "run_times": {"relaxation_and_ground_state": ["The learned potential PET-MAD, first guess at the structure, which DFT may not use (8 atoms): 15 s on 4 vCPUs (AMD EPYC).", "r²SCAN single point, 2 runs (8 atoms): 9 s (60 k-points, spin-polarised) and 16 s (216 k-points) on 4 vCPUs (AMD EPYC).", "r²SCAN relaxation (8 atoms, 60 k-points, 5 steps): 12 s on 4 vCPUs (AMD EPYC).", "r²SCAN single point with band energies, 2 runs (8 atoms, 60 k-points): 8 s (bands at 21 k-points) and 13 s (bands at 117 k-points) on 4 vCPUs (AMD EPYC).", "Together these used 4.9 vCPU-minutes."]}}